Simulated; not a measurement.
{"formula": "Sr8V6O19", "space_group": "C2", "property": "relaxed structure and formation energy", "method": {"name": "r²SCAN+U (U = 1 eV on V)", "program": "dft", "known_error": "On oxides and halides with a U in our tests, it missed measured formation enthalpies by 0.03 eV per atom and volumes by 1% on average. Its competing phases and elements may have used any of our builds. Put on one zero, their energies agreed within 0.13 meV per atom in nine of ten, but about one magnetic run in fifty ended in another state."}, "notes": ["A learned potential took the relaxation's first steps, and DFT finished it. No distortion of lower symmetry was looked for, except any that an order of spins or orbitals brings, so the crystal may be unstable against one.", "The hull is built from a list of measured and predicted phases of these elements, in the same method. Most of those were relaxed by a learned potential and then loosely by DFT, which in a few left the potential's cell as it was.", "The energies of the metals with a U, and of O₂, F₂ and Cl₂, each have a shift that is fitted to measured formation enthalpies.", "A label such as Sr1 counts that element's sites, in the structure's order.", "The formation energy is relative to fcc Sr (ferromagnetic in r²SCAN, unlike the real metal; the moments lower that metal by about 8 meV per Sr atom), V's fitted energy and O₂'s fitted energy.", "In our tests on oxides, the gap in r²SCAN with a U missed measured ones by 0.5 eV on average, and was about as often too wide as too narrow.", "r²SCAN+U can choose the wrong magnetic order, or give one to a crystal that really has none.", "With a U, an order of the d orbitals can distort a crystal far more than it really does."], "caution": "Some of these results are doubtful; see the notes after them.", "values": {"formation_energy_eV_per_atom": -2.945, "energy_above_hull_meV_per_atom": 6, "band_gap_eV": 0.32, "density_g_per_cm3": 5.15, "volume_Å3_per_atom": 12.81, "magnetic_order": "ferrimagnetic", "kind_of_order_is_decided_in_this_method": true, "net_moment_μB_per_formula_unit": 0.0, "dimensions_of_bonding": 3, "is_polar": true, "nearest_neighbours_Å": {"V–O": 1.7, "Sr–O": 2.44}, "neighbours": {"Sr1 and Sr7": "12 O at 2.69 to 2.87 Å [SrO₁₂ cuboctahedron]", "Sr2, Sr3 and Sr5": "9 O at 2.44 to 2.77 Å", "Sr4 and Sr6": "10 O at 2.59 to 2.75 Å", "Sr8": "9 O at 2.48 to 2.77 Å", "V1 and V4": "6 O at 1.91 to 2.09 Å [VO₆ octahedron, angles 85 to 95°]", "V2 and V3": "6 O at 1.81 to 2.15 Å [VO₆ octahedron, uneven bonds]", "V5": "5 O (3 at 1.83 and 2 at 1.95 Å) [VO₅ square pyramid]", "V6": "5 O (1 at 1.70, 2 at 1.90 and 2 at 1.92 Å) [VO₅ square pyramid]", "O1 and O6": "1 V at 1.83 to 1.96 Å and 5 Sr at 2.48 to 2.77 Å", "O2, O9, O10, O11, O12 and O13": "2 V at 1.81 to 2.03 Å (166 to 180° apart) and 4 Sr at 2.59 to 2.87 Å", "O3, O7 and O8": "2 V (1 at 1.70 to 1.83 and 1 at 2.05 to 2.15 Å) (165 to 180° apart) and 4 Sr at 2.67 to 2.76 Å", "O4 and O5": "1 V at 1.91 to 1.95 Å and 5 Sr (1 at 2.44 to 2.45 and 4 at 2.76 to 2.77 Å)"}, "shortest_distances_of_other_pairs_Å": {"Sr–V": 3.16, "Sr–Sr": 3.64, "V–V": 3.75}, "lowest_mixture_of_other_formulas": [{"formula": "Sr16V12O39", "space_group": "P1", "share_of_atoms": 0.812, "formation_energy_eV_per_atom": -2.97, "structure_is_from": "the Materials Project"}, {"formula": "Sr3V2O6", "space_group": "R-3c", "share_of_atoms": 0.167, "formation_energy_eV_per_atom": -2.885, "structure_is_by_analogy": true}, {"formula": "SrV2O4", "space_group": "Pmmn", "share_of_atoms": 0.021, "formation_energy_eV_per_atom": -2.745, "structure_is_by_analogy": true}], "energy_above_that_mixture_meV_per_atom": 6}, "structure": {"cell": {"a": 5.508, "b": 27.865, "c": 5.508, "beta": 90.47}, "sites": [["Sr", "2a", 0, 0, 0], ["Sr", "2a", 0, 0.1324, 0], ["Sr", "2a", 0, 0.7281, 0], ["Sr", "2a", 0, 0.8626, 0], ["Sr", "2b", 0, 0.229, 0.5], ["Sr", "2b", 0, 0.3627, 0.5], ["Sr", "2b", 0, 0.4995, 0.5], ["Sr", "2b", 0, 0.6303, 0.5], ["V", "2a", 0, 0.2924, 0], ["V", "2a", 0, 0.4273, 0], ["V", "2a", 0, 0.57, 0], ["V", "2b", 0, 0.0729, 0.5], ["V", "2b", 0, 0.7849, 0.5], ["V", "2b", 0, 0.9385, 0.5], ["O", "2a", 0, 0.2222, 0], ["O", "2a", 0, 0.3623, 0], ["O", "2a", 0, 0.4928, 0], ["O", "2a", 0, 0.64, 0], ["O", "2b", 0, 0.1413, 0.5], ["O", "2b", 0, 0.7193, 0.5], ["O", "2b", 0, 0.9994, 0.5], ["O", "4c", 0.2314, 0.7977, 0.7304], ["O", "4c", 0.2394, 0.5674, 0.2387], ["O", "4c", 0.2404, 0.9246, 0.7403], ["O", "4c", 0.2405, 0.9245, 0.2597], ["O", "4c", 0.247, 0.7938, 0.2519], ["O", "4c", 0.2483, 0.0669, 0.2524]], "relaxed_in": "r²SCAN+U (U = 1 eV on V)", "before_relaxation": {"source": "a calculated one from the Materials Project", "space_group": "Amm2", "cell": {"a": 5.567, "b": 5.587, "c": 28.144}, "sites": [["Sr", "2a", 0, 0, 0], ["Sr", "2a", 0, 0, 0.1323], ["Sr", "2a", 0, 0, 0.2683], ["Sr", "2a", 0, 0, 0.4044], ["Sr", "2b", 0.5, 0, 0.5005], ["Sr", "2b", 0.5, 0, 0.6323], ["Sr", "2b", 0.5, 0, 0.7683], ["Sr", "2b", 0.5, 0, 0.9037], ["V", "2a", 0, 0, 0.5609], ["V", "2a", 0, 0, 0.7024], ["V", "2a", 0, 0, 0.8396], ["V", "2b", 0.5, 0, 0.0609], ["V", "2b", 0.5, 0, 0.1958], ["V", "2b", 0.5, 0, 0.3452], ["O", "2a", 0, 0, 0.4913], ["O", "2a", 0, 0, 0.6355], ["O", "2a", 0, 0, 0.769], ["O", "2a", 0, 0, 0.91], ["O", "2b", 0.5, 0, 0.128], ["O", "2b", 0.5, 0, 0.4148], ["O", "2b", 0.5, 0, 0.9933], ["O", "8f", 0.2456, 0.2468, 0.5629], ["O", "8f", 0.2491, 0.2488, 0.3362], ["O", "8f", 0.2547, 0.2451, 0.2048]]}}, "notes_on_the_results": {"notes": ["The crystal's relaxation began in space group Amm2 with 33 atoms in the primitive cell, and didn't keep that symmetry.", "Through its 9 to 12 O, each Sr shares faces with 5 to 6 Sr and 4 to 8 V, edges with 0 to 4 Sr and 0 to 4 V, and corners with 8 to 12 Sr and 0 to 1 V. Through its 5 to 6 O, each V shares faces with 4 to 8 Sr, edges with 0 to 4 Sr, and corners with 0 to 1 Sr and 4 to 6 V (V–O–V 165 to 180°).", "No other structure of this formula was found to lie lower.", "Occupations of the d shells' natural orbitals, out of 1 for each spin, with U = 1 eV on V: V3, majority 0.96, 0.35, 0.33, 0.30, 0.28 and minority 0.30, 0.27, 0.18, 0.17, 0.12; V2, majority 0.99, 0.35, 0.32, 0.26, 0.24 and minority 0.31, 0.25, 0.20, 0.19, 0.15; V1, majority 0.94, 0.92, 0.30, 0.21, 0.20 and minority 0.25, 0.19, 0.13, 0.10, 0.09; V4, majority 0.92, 0.89, 0.29, 0.23, 0.21 and minority 0.25, 0.22, 0.14, 0.10 × 2. Other sites are left out.", "The electrons with a U may settle in several states, and this is the lowest that a search found in this cell. The orbitals with a U have less symmetry than the starting structure, and the atoms were free to follow.", "Whether the band gap is direct is left open, since the calculated cell is nearly 2 copies of a smaller one, whose bands it folds together."]}, "run_times": {"relaxation_and_ground_state": ["The learned potential PET-OMat, first guess at the structure, which DFT may not use (33 atoms): 9 s on 4 vCPUs (AMD EPYC).", "r²SCAN+U single point, 6 runs (33 atoms, spin-polarised): from 45 s to 3.2 min (both of those: 20 k-points) on 4 vCPUs, summing to 9.9 min.", "r²SCAN+U single point, 55 runs: from 11 s (33 atoms, 16 k-points, spin-polarised, light settings) to 2.2 min (33 atoms, 128 k-points, spin-polarised) on 16 vCPUs (AMD EPYC), summing to 52 min.", "r²SCAN+U search for the lowest filling of the orbitals (33 atoms, 9 k-points, spin-polarised, light settings): 1.8 min on one H100 GPU.", "r²SCAN+U search for the lowest filling of the orbitals (33 atoms, 9 k-points, spin-polarised, light settings): 15 min on 4 vCPUs (Intel Xeon Platinum 8488C).", "r²SCAN+U search for the lowest filling of the orbitals (33 atoms, 9 k-points, spin-polarised, light settings): 23 s on 16 vCPUs (AMD EPYC).", "r²SCAN+U relaxation, 6 runs (spin-polarised): from 2.1 min (33 atoms, 48 k-points, 9 steps) to 7.0 min (33 atoms, 60 k-points, 13 steps) on 16 vCPUs, summing to 24 min.", "r²SCAN+U relaxation, 4 runs (spin-polarised): from 9 s (33 atoms, 112 k-points, 2 steps) to 11 s (66 atoms, 24 k-points, 10 steps) on one H100 GPU, summing to 40 s.", "r²SCAN+U single point with band energies, 2 runs (33 atoms, 112 k-points, spin-polarised): 2.7 min (bands at 168 k-points) and 3.6 min (bands at 91 k-points) on 16 vCPUs (AMD EPYC).", "Together these used 23 vCPU-hours and 2.5 min of an H100."]}}